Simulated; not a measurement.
{"formula": "C9H11CdClN6O", "space_group": "P-1", "property": "band gap under pressure", "method": {"name": "r²SCAN+rVV10, from cells of slightly less and more volume with the shape and atoms relaxed, at 0 K", "program": "dft", "known_error": "In our tests of r²SCAN on nine mostly stiff crystals without moments, the gap's dE/d ln V was on average 1.0 eV from the measured one and its dE/dP 7 meV per GPa, though a soft crystal's error per GPa can be many times that."}, "notes": ["The remaining notes are on the crystal's structure and ground state.", "The gap in r²SCAN+rVV10 is typically 20 to 30% too narrow, by our tests."], "caution": "Some of these results are doubtful; see the notes after them.", "values": {"gap_slope_with_pressure_meV_per_GPa": null, "gap_slope_with_log_volume_eV": null, "least_direct_gap_slope_with_log_volume_eV": null, "hydrostatic_bulk_modulus_GPa": null}, "structure": {"cell": {"a": 6.915, "b": 9.664, "c": 9.829, "alpha": 78.5, "beta": 85.41, "gamma": 76.49}, "sites": [["Cd", "2i", 0.2348, 0.0188, 0.1459], ["C", "2i", 0.0423, 0.5183, 0.7399], ["C", "2i", 0.1254, 0.3212, 0.9367], ["C", "2i", 0.1263, 0.1441, 0.4455], ["C", "2i", 0.1507, 0.2102, 0.554], ["C", "2i", 0.2926, 0.5198, 0.906], ["C", "2i", 0.3316, 0.2457, 0.5635], ["C", "2i", 0.4002, 0.8948, 0.7434], ["C", "2i", 0.4449, 0.1467, 0.3593], ["C", "2i", 0.4812, 0.2139, 0.4644], ["O", "2i", 0.2088, 0.2606, 0.0474], ["N", "2i", 0.1225, 0.9371, 0.8502], ["N", "2i", 0.1532, 0.4468, 0.8634], ["N", "2i", 0.2133, 0.8793, 0.7442], ["N", "2i", 0.2489, 0.9863, 0.9114], ["N", "2i", 0.2692, 0.1125, 0.3495], ["N", "2i", 0.425, 0.9604, 0.8463], ["H", "2i", -0.0137, 0.1177, 0.4317], ["H", "2i", 0.0192, 0.2754, 0.8921], ["H", "2i", 0.0465, 0.3768, 0.2435], ["H", "2i", 0.0562, 0.5478, 0.2803], ["H", "2i", 0.0286, 0.231, 0.6291], ["H", "2i", 0.1446, 0.5356, 0.6506], ["H", "2i", 0.2184, 0.6307, 0.914], ["H", "2i", 0.3497, 0.4603, 1.0057], ["H", "2i", 0.3608, 0.2941, 0.648], ["H", "2i", 0.3746, 0.762, 0.5303], ["H", "2i", 0.4158, 0.5219, 0.8291], ["Cl", "2i", 0.2952, 0.7502, 0.2266]], "relaxed_in": "r²SCAN+rVV10", "starting_structure": "a measured one from the Crystallography Open Database"}, "ground_state": {"method": "r²SCAN+rVV10", "program": "dft", "energy_above_hull_meV_per_atom": 215, "band_gap_eV": 3.58, "magnetic_order": "none"}, "notes_on_the_results": {"notes": ["Under pressure the structure rearranges, with atoms moving by up to 0.12 Å, so the numbers that follow may be far off, and don't count as results. With 2% less and more volume (steps of 0.02 in ln V), and the shape and atoms relaxed, the pressure changes by +0.14 and −0.11 GPa, which is a bulk modulus of 6.2 GPa. Each 1% of volume changes a by 0.03%, b by 0.12% and c by 0.91%, and the angles too. The r²SCAN+rVV10 gap changes by −17 meV when squeezed and by +9 meV when stretched, so dE/d ln V is 0.65 eV and dE/dP is −105.3 meV per GPa. The least direct gap changes by −7 meV when squeezed and by +5 meV when stretched, so its dE/d ln V is 0.29 eV and its dE/dP is −46.7 meV per GPa.", "The remaining notes are on the crystal's structure and ground state.", "Its volume ends 6% smaller than in the measured structure from which it began. The calculation leaves out thermal and zero-point expansion."]}, "run_times": {"this_property": ["r²SCAN+rVV10 relaxation in a fixed cell, 11 runs (58 atoms, 72 k-points): from 21 s (1 step) to 2.8 min (12 steps) on 16 vCPUs, summing to 18 min.", "r²SCAN+rVV10 single point with band energies, 3 runs (58 atoms, 18 k-points, bands at 57 k-points): 21 to 24 s each on 16 vCPUs (AMD EPYC), summing to 67 s.", "Together these used 5.0 vCPU-hours."]}}